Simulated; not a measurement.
{"formula": "CsVF5", "space_group": "C2/c", "property": "Bader charges", "method": {"name": "r²SCAN+U (U = 1 eV on V), with Bader's analysis of the density", "program": "our DFT code", "known_error": "In our tests on over 100 crystals, our DFT code's and VASP's mean charges of an element differed by 0.01 e in the median, and by about 0.3 e at most, in perchlorates, where our DFT code's match a calculation with all the electrons."}, "notes": ["A Bader charge is not an oxidation state: in a salt it's usually smaller, and in an alloy it also counts how the atoms share the space.", "Our own script averages the atoms' charges, and gives any maximum of the density on a bond between two like atoms of a non-metal or metalloid to those atoms.", "The remaining notes are on the crystal's structure and ground state.", "In our tests on five chlorides and bromides, the gap in r²SCAN with a U was up to 1.5 eV too narrow. We have tested no fluoride, whose gap may be several eV too narrow.", "r²SCAN+U can choose the wrong magnetic order, or give one to a crystal that really has none.", "A U can give moments to a compound with one d electron that really has none, as it does the metal SrVO₃, and VO₂, whose ions really pair.", "With a U, an order of the d orbitals can distort a crystal far more than it really does."], "caution": "The crystal's structure or ground state is in some doubt; see the notes after the results.", "structure": {"cell": {"a": 11.329, "b": 8.21, "c": 7.691, "beta": 132.75}, "sites": [["Cs", "4e", 0, 0.471, 0.25], ["V", "4a", 0, 0, 0], ["F", "4e", 0, 0.0434, 0.25], ["F", "8f", 0.005, 0.2173, 0.5434], ["F", "8f", 0.2178, 0.0023, 0.7181]], "relaxed_in": "r²SCAN+U (U = 1 eV on V)", "starting_structure": "a calculated one from the Alexandria database"}, "values": {"mean_charges_e": {"Cs": 0.96, "V": 2.45, "F": -0.68}, "mean_basin_volumes_Å3": {"Cs": 34.2, "V": 6.6, "F": 16.0}}, "ground_state": {"method": "r²SCAN+U", "program": "our DFT code", "energy_above_hull_meV_per_atom": 47, "magnetic_order": "ferromagnetic", "kind_of_order_is_decided_in_this_method": false}, "notes_on_the_results": {"notes": ["The basins leave out 8% of the cell, where the density is under 0.001 electrons per bohr³.", "The remaining notes are on the crystal's structure and ground state.", "The crystal's structure is within 0.1 Å of space group Imma.", "The crystal's relaxation began in space group Imma with 14 atoms in the primitive cell, and didn't keep that symmetry.", "The crystal lies 47 meV per atom above another structure of this formula, one built by analogy with a form of RbCrF₅, in space group Pmc2_1.", "The magnetic order is undecided, since the lowest states are too close to rank with confidence."]}, "run_times": {"this_property": ["Our DFT code, r²SCAN+U single point with Bader charges (14 atoms, 192 k-points, spin-polarised): 14 s on 16 vCPUs (AMD EPYC)."]}}